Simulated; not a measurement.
{"formula": "SrMgIrO6", "space_group": "P312", "property": "orbital make-up of the electronic states", "method": {"name": "r²SCAN, with Löwdin's projections of the states", "program": "our DFT code", "known_error": "In our tests on 61 crystals, our DFT code and VASP agreed within 0.05 eV on a centre and 1 point on a share nine times in ten, but another choice of orbitals often changes a share by 10 to 60% of itself, and typically moves a centre by 0.1 eV, or by 0.3 for an early metal's d and 0.7 for a metal's p."}, "notes": ["Our DFT code projects the states on free atoms' orbitals, made orthogonal by Löwdin's method, and our own script averages over energy, so counts and shares are approximate.", "A shell's centre is the mean energy of the middle 80% of its filled states, over all its element's atoms, and its marks are the means around their 10% and 90% points. Its count includes its share of the bonds, so a formally empty shell has one too.", "What a shell has below the lowest energy that is counted, as in the 2s bands of N, O and F, is left out, so its count can be short.", "Energies are from the Fermi level, and states are counted down to −12 eV. A shell may have gaps between its marks, so its centre is a mean and needn't be a level. Weight in a distant band can pull a mark far out, and the centre too.", "Densities of states are of both spins, and are converged to about 5%, except beside narrow peaks and in dips. Those at the Fermi level are averaged over about 0.1 eV, so beside a steep edge they take in its tail.", "The rest of the states lies in shells that aren't named, such as most elements' outer s, or in no orbital, as between the atoms. Most metals' empty p shells aren't projected on, so their neighbours' counts and shares take in part of that weight.", "The empty d shell of Sr is projected on for the shares, and not for the counts.", "The d shell of Sr is wide enough to take in part of the neighbours' states, so its weight at the Fermi level can be too high.", "These states are calculated without spin–orbit coupling, which would split Ir 5d.", "The remaining notes are on the crystal's structure and ground state.", "Without a U, r²SCAN can turn an insulating oxide or halide with moments into a metal.", "The magnetic orders were compared without spin–orbit coupling, which is strong on Ir, and can change which is lowest.", "r²SCAN can give a metal moments that are too large, or that the real one lacks, and can choose the wrong order."], "caution": "The crystal's structure or ground state is in some doubt; see the notes after the results.", "structure": {"cell": {"a": 5.207, "c": 5.3}, "sites": [["Sr", "1a", 0, 0, 0], ["Mg", "1d", "1/3", "2/3", 0.5], ["Ir", "1f", "2/3", "1/3", 0.5], ["O", "6l", 0.387, 0.0261, 0.7005]], "relaxed_in": "r²SCAN", "starting_structure": "a calculated one from the Alexandria database"}, "values": {"filled_shells": {"Ir 5d": {"electrons_per_atom": 5.6, "centre_eV": -6.56, "lower_mark_eV": -7.0, "upper_mark_eV": -3.4}, "O 2p": {"electrons_per_atom": 4.9, "centre_eV": -2.78, "lower_mark_eV": -6.4, "upper_mark_eV": -1.1}}, "states_at_the_fermi_level_per_eV_per_atom": 0.3, "mean_states_per_eV_per_atom_in_ranges_from_the_fermi_level": {"−1.5 to 0 eV": 0.52, "−0.3 to 0 eV": 0.29, "0 to 0.3 eV": 0.67, "0 to 1.5 eV": 0.37}, "shares_at_the_fermi_level_percent": {"O 2p": 59, "Ir 5d": 35, "Sr 4d": 3, "the rest": 3}, "states_at_the_fermi_level_per_eV_per_atom_of_its_element": {"Sr 4d": 0.074, "Ir 5d": 0.95, "O 2p": 0.27}}, "ground_state": {"method": "r²SCAN", "program": "our DFT code", "energy_above_hull_meV_per_atom": 167, "magnetic_order": "ferromagnetic", "kind_of_order_is_decided_in_this_method": false}, "notes_on_the_results": {"notes": ["Within 1.5 eV of the Fermi level the density of states, per eV and atom and averaged over about 0.1 eV, is highest (1.62) at −1.20 eV. It stays above half of that from −1.38 to −0.98 eV. Within 1.5 eV of the Fermi level it is lowest (0.000) at the upper end of that range.", "The remaining notes are on the crystal's structure and ground state.", "The magnetic order is undecided, since the lowest states are too close to rank with confidence.", "The Ir ions lie on a symmetry axis and, by a rough count from the net moment, may have their d level partly filled. Uniform strains that split it led to no clearly lower state, but no run started from a Jahn–Teller distortion that alternates from ion to ion. So r²SCAN could have missed a gap that needs such a distortion, or an order of the orbitals or charges.", "Spin–orbit coupling takes the ground state's density of states at the Fermi level from 0.30 to 0.40 per eV per atom."]}, "run_times": {"this_property": ["Our DFT code, r²SCAN single point with density of states, 2 runs (9 atoms, 448 k-points, 2,925-point k-mesh for the density of states, spin-polarised): 60 s each on 16 vCPUs.", "Of these, the runs added for the analysis of the shells (methods run: r²SCAN) used 16 vCPU-minutes.", "Of these, the runs added for the analysis of the Fermi level (methods run: r²SCAN) used 16 vCPU-minutes.", "A calculation may also rest on runs that weren't added for it."]}}